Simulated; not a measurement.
{"formula": "K3Sr2PaS6", "space_group": "C2/m", "property": "Bader charges", "method": {"name": "r²SCAN+rVV10, with Bader's analysis of the density", "program": "our DFT code", "known_error": "In our tests on over 100 crystals, our DFT code's and VASP's mean charges of an element differed by 0.01 e in the median, and by about 0.3 e at most, in perchlorates, where our DFT code's match a calculation with all the electrons."}, "notes": ["A Bader charge is not an oxidation state: in a salt it's usually smaller, and in an alloy it also counts how the atoms share the space.", "Our own script averages the atoms' charges, and gives any maximum of the density on a bond between two like atoms of a non-metal or metalloid to those atoms.", "The values leave out spin–orbit coupling.", "The remaining notes are on the crystal's structure and ground state.", "Few compounds of Pa have been made, so a missing competing phase is likelier than usual.", "The gap in r²SCAN+rVV10 is typically 20 to 30% too narrow, by our tests.", "With spin–orbit coupling a gap in r²SCAN+rVV10 is usually too narrow, so it needn't be nearer the real one than the gap without."], "structure": {"cell": {"a": 7.319, "b": 12.659, "c": 7.633, "beta": 108.74}, "sites": [["K", "2a", 0, 0, 0], ["K", "4g", 0, 0.3279, 0], ["Sr", "4h", 0, 0.1662, 0.5], ["Pa", "2d", 0, 0.5, 0.5], ["S", "4i", 0.2699, 0, 0.7098], ["S", "8j", 0.2212, 0.3488, 0.7101]], "relaxed_in": "r²SCAN+rVV10", "starting_structure": "a calculated one from the Alexandria database"}, "values": {"mean_charges_e": {"K": 0.81, "Sr": 1.52, "Pa": 2.37, "S": -1.31}, "mean_basin_volumes_Å3": {"K": 21.5, "Sr": 18.9, "Pa": 18.9, "S": 35.6}}, "ground_state": {"method": "r²SCAN+rVV10", "program": "our DFT code", "energy_above_hull_meV_per_atom": 0, "magnetic_order": "none"}, "run_times": {"this_property": ["Our DFT code, r²SCAN+rVV10 single point with Bader charges (12 atoms, 5×5×5 k-mesh): 10 s on 16 vCPUs (AMD EPYC)."]}}